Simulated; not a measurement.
{"molecule": "CH2NH2", "what": "The cross section and rate for the ionisation of aminomethyl radical by electrons, with its polarisability, in the gas", "formula": "CH4N", "smiles": "[CH2]N", "about": "Each species is calculated as one molecule in vacuum, in its lowest form found. Molecules are chosen to fill series, and some have never been made.", "series": ["The ions of the methyl radicals CH2X, in the gas", "The ions of CNHₙ, in the gas"], "method": {"structure": "The lowest form found of the neutral, a doublet, from starts that the learned potential OrbMol-v2 proposed. It was relaxed in ωB97X-D3(BJ), in PySCF.", "cross_section": "The binary-encounter-Bethe (BEB) model of Kim and Rudd (Phys. Rev. A 50, 3954), a formula with no fitted constant, on the binding and kinetic energies of Hartree–Fock orbitals from PySCF 2.15.1. Those are in def2-TZVP. The level with the largest share (99%) of the orbital that ωB97X-D3(BJ)'s ion lacks is moved to ωB97M-V's vertical ionisation energy, as is any that lies above that, and the others keep Hartree–Fock's energies, which are often too deep. The rates depend strongly on those levels, so they're rougher than the peak. It's the total over all the ions that a collision gives, but leaves out excitation followed by autoionisation. Orbitals of like energies are listed together.", "on_G₀W₀'s_levels": "The same sum, on ωB97X-D3(BJ)'s orbitals in that basis, with their binding energies from PySCF's G₀W₀ (density-fitted, by analytic continuation), and with no level moved. Each estimates a band of the photoelectron spectrum, without spin–orbit coupling, though beyond about 20 eV a real band often breaks up into satellites. Levels that DFT puts deeper than 40 eV only keep DFT's energies, and are marked so. A level's make-up is Löwdin's, in the free atoms' orbitals. Each spin has levels of its own, which only roughly stand for the ion's multiplets.", "dipole_and_polarisability": "ωB97M-V without its VV10 term, in PySCF, with all electrons in x2c-TZVPPall and diffuse functions. The polarisability is the electronic part alone, from the dipole in small static fields."}, "checks_against_measurements": ["On 13 measured peak cross sections of main-group molecules (etchants, CO2 and halides of Si, Ga, Ge and Sn), BEB on Hartree–Fock's levels is off by a mean of 1.54 Å² (20.6%), and it misses the limits that were set beforehand (20% in values, 50% in their differences, and 85% of those with the right sign). Its mean signed error is -9.8%, and its largest is 3.71 Å². Its differences between related molecules are 38% off, and 10 of the 11 that are clearly not zero have the right sign. On those 13, BEB on G₀W₀'s levels is off by 22.7%, and misses the limits too. On 7 more (alcohols, oxides of nitrogen and C2H2), which are too few to judge, the two are off by 12.5% and 20.6%, or 16.1% and 19.5% with a rough value for SiMe4.", "The rates, and the cross sections away from the peak, aren't checked.", "On 240 measured photoelectron bands up to 20 eV, of 50 small closed-shell molecules with no metal (matched in order), G₀W₀ is off by a mean of 0.24 eV (1.6%) and at most 1.0 eV, which passes the limit of 3% that was set beforehand. On 58 measured first bands of closed shells, many with heavy atoms, G₀W₀ is off by a mean of 0.15 eV (1.3%) and at most 0.5 eV, which passes the limit of 3% that was set beforehand. Radicals' aren't checked.", "On 16 measured polarisabilities (of hydrides, halides, three metallocenes and OsO4), ωB97M-V is off by a mean of 0.31 Å³ (3.6%), which passes the limit of 6% that was set beforehand, as do its trends. It had no case like this one, so this counts as unchecked."], "vertical_ionisation_energy_eV": {"ωB97M-V": 7.01, "PBE0-D3(BJ)": 7.17, "r²SCAN-D4": 7.19, "B2GP-PLYP-D3(BJ)": 7.0, "CCSD(T)": 6.91}, "Hartree–Fock_orbitals_[binding_eV,kinetic_eV,electrons]": [[8.0, 40.5, 1, "moved to the ionisation energy"], [11.6, 38.4, 1], [14.3, 37.8, 1], [14.4, 30.1, 1], [14.7, 31.2, 1], [16.3, 38.0, 1], [16.7, 39.3, 1], [18.8, 32.5, 2], [22.5, 37.7, 1], [24.2, 39.9, 1], [32.0, 49.5, 1], [32.7, 49.7, 1], [305.6, 435.9, 2], [423.3, 601.8, 2]], "BEB_cross_section_Å²": {"8 eV": 0.13, "10 eV": 0.393, "12 eV": 0.635, "15 eV": 1.06, "20 eV": 2.08, "30 eV": 3.73, "50 eV": 5.16, "70 eV": 5.49, "100 eV": 5.36, "200 eV": 4.28, "500 eV": 2.52, "1000 eV": 1.53}, "its_peak": {"eV": 75, "Å²": 5.5}, "BEB_rate_coefficient_for_Maxwellian_electrons_m³_per_s": {"kT = 2 eV": {"value": 4.2e-16, "with_the_methods'_highest_and_lowest_ionisation_energies": [3.7e-16, 4.4e-16]}, "kT = 3 eV": {"value": 2e-15, "with_the_methods'_highest_and_lowest_ionisation_energies": [1.9e-15, 2.1e-15]}, "kT = 5 eV": {"value": 9.2e-15, "with_the_methods'_highest_and_lowest_ionisation_energies": [8.8e-15, 9.5e-15]}, "kT = 10 eV": {"value": 4e-14, "with_the_methods'_highest_and_lowest_ionisation_energies": [3.9e-14, 4.1e-14]}}, "on_G₀W₀'s_levels": {"G₀W₀_levels_[binding_eV,kinetic_eV,electrons,make-up]": [[7.1, 40.3, 1, "65% C 2p, 30% N 2p"], [11.3, 38.7, 1, "75% N 2p, 21% C 2p"], [12.7, 38.8, 1, "65% N 2p, 31% C 2p"], [13.8, 30.6, 1, "44% H 1s, 43% C 2p"], [14.1, 31.2, 1, "43% H 1s, 43% C 2p"], [15.6, 38.8, 1, "36% N 2p, 33% C 2p"], [15.9, 39.7, 1, "38% N 2p, 33% C 2p"], [18.0, 33.6, 2, "54% N 2p, 28% H 1s"], [20.9, 39.5, 1, "33% C 2s, 32% H 1s"], [21.6, 40.5, 1, "36% C 2s, 31% H 1s"], [28.5, 50.8, 2, "54% N 2s, 22% H 1s"], [279.5, 435.5, 2, "99% C 1s", "DFT's"], [392.3, 601.4, 2, "100% N 1s", "DFT's"]], "BEB_cross_section_Å²": {"8 eV": 0.118, "10 eV": 0.377, "12 eV": 0.632, "15 eV": 1.16, "20 eV": 2.3, "30 eV": 4.09, "50 eV": 5.59, "70 eV": 5.91, "100 eV": 5.74, "200 eV": 4.56, "500 eV": 2.67, "1000 eV": 1.62}, "its_peak": {"eV": 74, "Å²": 5.91}, "BEB_rate_coefficient_for_Maxwellian_electrons_m³_per_s": {"kT = 2 eV": 4.1e-16, "kT = 3 eV": 2.1e-15, "kT = 5 eV": 9.9e-15, "kT = 10 eV": 4.4e-14}, "agreement": "Its first level, at 7.08 eV, is 1% above ωB97M-V's vertical ionisation energy. Its peak is 8% above that on Hartree–Fock's levels, and its rate at kT = 3 eV is 3% above theirs."}, "in_ωB97M-V": {"dipole_moment_D": 1.16, "mean_polarisability_Å³": 4.04}, "atoms_in_ωB97X-D3(BJ)_Å": "C 0.000 0.000 0.000; N -1.336 -0.381 -0.094; H 0.432 0.017 0.992; H 0.636 -0.243 -0.842; H -1.756 -0.270 -1.004; H -1.938 -0.037 0.639", "run_times": ["ωB97X-D3(BJ) relaxations of a neutral species, with its vibrations, and its single points in four functionals and with spin–orbit coupling, and its ions at that structure, its Hartree–Fock orbitals and its dipole in small fields, in PySCF (6 atoms): 94 s on 4 vCPUs (AMD EPYC).", "ωB97X-D3(BJ) single points of a neutral and its cation, with the neutral's Hartree–Fock orbitals and G0W0 levels, in PySCF (6 atoms): 9 s on 4 vCPUs (AMD EPYC)."]}